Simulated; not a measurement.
{"formula": "C9H7NS2", "space_group": "P2_1/c", "property": "orbital make-up of the electronic states", "method": {"name": "r²SCAN+rVV10, with Löwdin's projections of the states", "program": "our DFT code", "known_error": "In our tests on 61 crystals, our DFT code and VASP agreed within 0.05 eV on a centre and 1 point on a share nine times in ten, but another choice of orbitals often changes a share by 10 to 60% of itself, and typically moves a centre by 0.1 eV, or by 0.3 for an early metal's d and 0.7 for a metal's p."}, "notes": ["Our DFT code projects the states on free atoms' orbitals, made orthogonal by Löwdin's method, and our own script averages over energy, so counts and shares are approximate.", "A shell's centre is the mean energy of the middle 80% of its filled states, over all its element's atoms, and its marks are the means around their 10% and 90% points. Its count includes its share of the bonds, so a formally empty shell has one too.", "Energies are from the valence-band top, and states are counted down to −12 eV. A shell may have gaps between its marks, so its centre is a mean and needn't be a level. Weight in a distant band can pull a mark far out, and the centre too.", "The shares of the highest filled and the lowest empty state are means over any states that are degenerate with them. Those within 0.3 eV can differ, since a flatter band nearby can outweigh that state.", "The rest of the states lies in shells that aren't named, such as most elements' outer s, or in no orbital, as between the atoms.", "The remaining notes are on the crystal's structure and ground state.", "In a crystal of molecules, the gap in r²SCAN+rVV10 was typically 35 to 45% narrower than by G₀W₀ in our tests."], "caution": "Some of these results are doubtful; see the notes after them.", "values": {"filled_shells": {"C 2p": {"electrons_per_atom": 2.8, "centre_eV": -5.12, "lower_mark_eV": -9.9, "upper_mark_eV": -1.3}, "H 1s": {"electrons_per_atom": 0.7, "centre_eV": -6.53, "lower_mark_eV": -10.6, "upper_mark_eV": -3.5}, "N 2p": {"electrons_per_atom": 3.6, "centre_eV": -7.08, "lower_mark_eV": -10.9, "upper_mark_eV": -2.0}, "S 3p": {"electrons_per_atom": 4.1, "centre_eV": -2.75, "lower_mark_eV": -6.7, "upper_mark_eV": -0.2}}, "shares_within_0.3_eV_of_the_valence_band_top_percent": {"S 3p": 56, "C 2p": 38, "N 2p": 5, "the rest": 2}, "shares_within_0.3_eV_of_the_conduction_band_bottom_percent": {"C 2p": 64, "S 3p": 22, "N 2p": 5, "H 1s": 1, "the rest": 8}, "shares_of_the_highest_filled_state_percent": {"S 3p": 57, "C 2p": 36, "N 2p": 5, "the rest": 1}, "shares_of_the_lowest_empty_state_percent": {"C 2p": 57, "S 3p": 26, "N 2p": 6, "H 1s": 1, "the rest": 10}}, "structure": {"cell": {"a": 5.585, "b": 11.72, "c": 13.5, "beta": 107.12}, "sites": [["C", "4e", -0.0021, 0.1306, 0.3725], ["C", "4e", 0.1345, 0.6667, 0.625], ["C", "4e", 0.2005, 0.7328, 0.5544], ["C", "4e", 0.2892, 0.5913, 0.4337], ["C", "4e", 0.3282, 0.6996, 0.4788], ["C", "4e", 0.3923, 0.2561, 0.6226], ["C", "4e", 0.4094, 0.5596, 0.3615], ["C", "4e", 0.4317, 0.1357, 0.1671], ["C", "4e", 0.4889, 0.7242, 0.95], ["H", "4e", 0.1413, 0.5953, 0.0046], ["H", "4e", 0.1761, 0.5778, 0.6421], ["H", "4e", 0.1635, 0.5322, 0.4552], ["H", "4e", 0.2691, 0.1959, 0.6445], ["H", "4e", 0.3416, 0.1104, 0.2248], ["H", "4e", 0.3755, 0.0242, 0.8262], ["H", "4e", 0.5233, 0.6404, 0.9854], ["N", "4e", 0.1285, 0.6549, 0.0592], ["S", "4e", 0.0205, 0.2456, 0.8056], ["S", "4e", 0.1224, 0.0036, 0.3577]], "relaxed_in": "r²SCAN+rVV10", "starting_structure": "a measured one from the Crystallography Open Database"}, "ground_state": {"method": "r²SCAN+rVV10", "program": "our DFT code", "energy_above_hull_meV_per_atom": 187, "magnetic_order": "none"}, "notes_on_the_results": {"notes": ["What a shell has below the lowest energy that is counted, as in the 2s bands of N, O and F, is left out, so its count can be short. That limit may run through a band here, so the marks and centres of H 1s and N 2p may depend on it.", "The remaining notes are on the crystal's structure and ground state.", "Its volume ends 7% smaller and its cell's a ends 11% shorter than in the measured structure from which it began. The calculation leaves out thermal and zero-point expansion."]}, "run_times": {"this_property": ["Our DFT code, r²SCAN+rVV10 single point with density of states (76 atoms, 45 k-points, 250-point k-mesh for the density of states): 2.9 min on 16 vCPUs (AMD EPYC)."]}}